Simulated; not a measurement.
{"formula": "V3AsN", "space_group": "Cmcm", "property": "barrier to an atom's migration", "of": {"atom": "N", "mechanism": "vacancy", "path": "the easiest that leads in all three directions"}, "method": {"name": "r²SCAN in a supercell, on paths from nudged elastic bands in the learned potential PET-OMat", "program": "The DFT code, with UPET 0.3.1 and ASE 3.30 for the paths", "known_error": ""}, "notes": ["The barrier is the least energy, above the lowest form of one isolated vacancy, at which the hops that were found join into one network in three directions. The energy to make the vacancy, its binding to other defects, and zero-point motion are left out.", "The supercell has 60 atoms and repeats every 9.7 Å, with the crystal's lattice held. The vacancy is neutral, since the crystal is a metal.", "The potential's own figures and the size corrections come from structures that the learned potential PET-OMat relaxed and DFT didn't. The potential was trained on PBE.", "Each energy has its own size correction, for the strain between the defect and its periodic copies, which the potential finds in a cell of 300 atoms.", "The search follows a limited number of forms and hops, and can miss a lower path.", "Fixed settings of the search for hops, unless a run says otherwise: BFGS relaxes the defect's forms to 0.015 eV/Å or for 150 steps, whichever comes first. Each hop is first relaxed halfway along, in up to 5 of the roomiest ways past the atoms in between. Only hops that may bear on a barrier, and a few more, get a band, by one of those ways. Another way gets one only if its middle lies below that band's top, so a lower way can be missed. A band starts with 5 to 9 images between its ends, and has springs of 1 eV/Å² and the improved tangent. FIRE moves it to 0.3 eV/Å or for 25 steps, and then, with its top image climbing and looser limits for the others, to 0.04 eV/Å or for 80 steps. A band that passes a resting place is split there. A top image that hasn't settled is then moved on its own, by BFGS. A hop is given up if its ends relax to other places, if over 0.12 eV/Å is left on its top image, or if an atom jumps over 2.2 Å between images. In a larger cell BFGS relaxes each form and saddle to 0.01 eV/Å or for 110 steps, with a saddle kept from moving along its unstable mode, or along its band if none is found. It counts as lost there if its fastest atom's distance to one of its 4 nearest neighbours changes by over 0.3 Å. Any band still running 120 minutes into the search is stopped, and so is any relaxation at 180 minutes.", "Fixed settings of the denser bands in PET-OMat: up to 12 hops that still have no saddle, and may decide the easiest path or the barrier that was asked for, get such bands from two starts, and keep the lower. Those have 7 to 35 images between their ends, whatever number the run has set, and springs of 5 eV/Å². FIRE moves them whole for up to 250 steps, and only then do their top images climb, by BFGS. They are given up 220 minutes into the search, and in this potential the search's other two limits on time are 180 minutes longer than usual.", "Fixed settings of DFT's correction of a hop: it takes up to 10 quasi-Newton steps, which start from the potential's force constants and move no atom over 0.2 Å. They end once the next is predicted to change the energy by under 0.02 eV, or 0.06 after the last that is allowed, and that change is added. A saddle whose first forces reach 0.15 eV/Å (rms) is also tested by a step off it, if any step is left.", "The remaining notes are on the crystal's structure and ground state.", "r²SCAN can give a metal moments that are too large, or that the real one lacks, and can choose the wrong order."], "caution": "Some of these results are doubtful; see the notes after them.", "values": {"barrier_in_all_three_directions_eV": 4.99, "hops_calculated_in_DFT": [{"between": "two N sites", "length_Å": 5.25, "direction": "along ⟨110⟩", "saddle_above_the_lowest_form_eV": 4.99}], "neighbours_of_the_moving_atom": {"at_the_limiting_saddle": "1 As at 1.81 Å and 2 V at 1.83 to 1.96 Å", "nearest_other_atom_there": "V at 2.21 Å", "nearest_As_there_had_they_not_moved": "1.36 Å", "nearest_As_when_it_is_on_its_lattice_site": "6 at 3.19 to 3.46 Å"}, "size_correction_in_the_barrier_eV": -0.02, "by_the_learned_potential_alone": {"barrier_in_all_three_directions_eV": 4.9, "energies_along_the_limiting_hop_without_size_correction_eV": [0.01, 0.91, 2.01, 2.84, 4.2, 4.92, 3.61, 2.66, 2.12, 1.06, 0.01], "limiting_hop_bows_by_Å": 0.7}}, "structure": {"cell": {"a": 3.239, "b": 9.996, "c": 7.494}, "sites": [["V", "4c", 0, 0.0435, 0.25], ["V", "8f", 0, 0.3799, 0.0519], ["As", "4c", 0, 0.7412, 0.25], ["N", "4a", 0, 0, 0]], "relaxed_in": "r²SCAN", "starting_structure": "a calculated one from the Materials Project"}, "ground_state": {"method": "r²SCAN", "program": "dft", "energy_above_hull_meV_per_atom": 61, "magnetic_order": "antiferromagnetic"}, "notes_on_the_results": {"notes": ["The path also needs 1 other kind of hop, with a lower saddle, which this calculation left to the potential.", "The supercell's net moment is 0.0 μB with the vacancy at rest, and 0.6 at the saddle. Each was started from one pattern of spins, and other states of the spins or orbitals, which weren't searched, could shift the barrier.", "On the potential's vacancy and saddle, r²SCAN found forces of 0.24 eV/Å (rms). Relaxing them in r²SCAN moved atoms by up to 0.23 Å. That took 2 steps for the vacancy and 3 steps for the saddle.", "Of 4 candidate hops, the potential has a finished band for each. With no correction for the cell's size, it has the limiting hop's top at 4.92 eV. The lowest hops that this calculation left to the potential are one of 3.24 Å along a, with its top at 2.14 eV; one of 3.75 Å along c, at 3.27 eV; one of 4.95 Å along ⟨201⟩, at 3.46 eV.", "The easiest path, which crosses the crystal along a, takes 2.19 eV, by a calculation that rests partly on structures which only the potential relaxed.", "The potential's own barrier is rough, as any over 3 eV is, since a potential learns few cells that are so squeezed. PET-OMat takes no spins as input, and learned mostly from parallel ones.", "In the supercell the potential has 2.14 eV for the saddle that limits its own easiest path, and on the same structures, with no atom moved, a second potential, MACE-MPA-0, has 1.56 eV."]}, "run_times": {"this_property": ["The learned potential PET-OMat, relaxations and nudged elastic bands for a vacancy's hops, then single points of the smaller cell in MACE-MPA-0 (59 atoms, at least 4 paths, minima and saddles relaxed again with 299 atoms): 18 min on 16 vCPUs (AMD EPYC).", "The learned potential PET-OMat, finite-difference Hessian to precondition DFT's steps, 2 runs (59 atoms): 25 to 31 s each on 4 vCPUs (AMD EPYC).", "r²SCAN single point, 8 runs (59 atoms, 72 k-points, spin-polarised): 6.6 to 24 min each on 16 vCPUs (Intel Xeon), summing to 92 min.", "Together these used 29 vCPU-hours."]}}